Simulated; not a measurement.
{"formula": "AuAsO4", "space_group": "Cc", "property": "one free layer's structure and bands, and the energy to peel it off the crystal", "method": {"name": "r²SCAN+rVV10, with HSE06 for the gap that is marked so", "program": "dft", "known_error": "In our tests its exfoliation energies lay within the wide scatter of measurements for three crystals and 35% under the one measurement for a fourth, the gaps of 11 monolayers were on average a fifth narrower than tunnelling spectra give on a substrate (which itself narrows them), and the ionisation energies of three dichalcogenides were within 0.15 eV of the usual values on a substrate, so that with the narrow gaps their affinities came out 0.4 to 0.6 eV too large, while wide-gap BN's ionisation energy was 1.5 eV too small. Those tests were all without HSE06."}, "notes": ["Energies are for each Å² that the layer has in the crystal.", "Here k is in the reciprocal vectors of the layer's cell.", "The layer's other figures leave out spin–orbit coupling.", "The layer was relaxed with about 14 Å of vacuum between its images, keeping its symmetry, and wasn't tested for distortions or unstable vibrations. Its cell is converged to about 0.3% by its stress, with any steps made between relaxations in fixed cells.", "The space group and the ground state are the bulk crystal's, as are the sizes of the errors in the later notes, though their warnings about the method hold for the layer too.", "The remaining notes are on the crystal's structure and ground state.", "In our tests on compounds of Rh, Ir, Pd, Pt or Au with oxygen or a halogen, the gap in r²SCAN+rVV10 was typically 30 to 50% narrower than HSE06's, which may itself be too wide."], "caution": "Some of these results are doubtful; see the notes after them.", "structure": {"free_layer": {"layer_group_in_its_standard_setting": "p11a", "cell": {"a": 5.706, "b": 6.025, "gamma": 109.62}, "columns": ["element", "x", "y", "height_Å"], "atoms": [["Au", 0.5014, 0.5001, -1.236], ["Au", 0.0014, 0.0001, 1.236], ["As", 0.9099, 0.3705, -0.984], ["As", 0.4099, 0.8705, 0.984], ["O", 0.15, 0.3467, -1.88], ["O", 0.6365, 0.2496, -1.865], ["O", 0.8606, 0.6382, -0.777], ["O", 0.3887, 0.7609, -0.598], ["O", 0.8887, 0.2609, 0.598], ["O", 0.3606, 0.1382, 0.777], ["O", 0.1365, 0.7496, 1.865], ["O", 0.65, 0.8467, 1.88]], "relaxed_in": "r²SCAN+rVV10"}, "bulk_crystal": {"cell": {"a": 5.704, "b": 10.562, "c": 6.196, "beta": 108.62}, "sites": [["Au", "4a", 0, 0.1359, 0], ["As", "4a", 0.0888, 0.3356, 0.6276], ["O", "4a", 0.1032, 0.186, 0.7331], ["O", "4a", 0.1431, 0.3192, 0.3693], ["O", "4a", 0.3508, 0.0771, 0.1499], ["O", "4a", 0.3635, 0.416, 0.7504]], "relaxed_in": "r²SCAN+rVV10", "starting_structure": "a calculated one from the Alexandria database"}}, "values": {"exfoliation_energy_meV_per_Å2": 20.7, "exfoliation_energy_meV_per_atom": 58, "layer_band_gap_eV": 2.29, "layer_gap_is_direct": true, "layer_valence_top_at": "k = (0.5, −0.5)", "layer_conduction_bottom_at": "k = (0.5, −0.5)", "layer_band_gap_hse06_eV": 3.64, "layer_band_gap_with_spin_orbit_eV": 2.27, "layer_ionisation_energy_eV": 7.96, "layer_electron_affinity_eV": 5.66, "layer_magnetic_order": "none", "layer_thickness_between_outermost_nuclei_Å": 3.76, "layer_strain_when_freed_percent": {"least": -3.4, "greatest": 0.1}, "layer_spacing_in_the_crystal_Å": 5.28, "shortest_contact_between_layers_Å": 2.76}, "ground_state": {"method": "r²SCAN+rVV10", "program": "dft", "energy_above_hull_meV_per_atom": 102, "magnetic_order": "none"}, "notes_on_the_results": {"notes": ["Where the edges lie is less sure than the gap, since other valleys may come close.", "In HSE06, by the DFT code, at the same positions and without spin–orbit coupling, the layer's gap is 3.64 eV, direct or nearly so. The crystal's gap in HSE06 is 3.55 eV.", "In the DFT code's r²SCAN+rVV10, the layer's gap is 2.27 eV with spin–orbit coupling and 2.29 eV without.", "The shortest contact between the crystal's layers is Au–O, which may be partly a chemical bond, unlike those in the van der Waals crystals of our tests.", "The remaining notes are on the crystal's structure and ground state.", "The crystal lies 102 meV per atom above another structure of this formula, one from the Materials Project in space group C2/c."]}, "run_times": {"this_property": ["r²SCAN+rVV10 single point, 8 runs (12 atoms): from 18 s to 36 s (both of those: 80 k-points) on 4 vCPUs (Intel Xeon), summing to 3.1 min.", "r²SCAN+rVV10 relaxation in a fixed cell, 7 runs (12 atoms, 16 k-points, cell with vacuum): from 7 s to 12 s (both of those: 5 steps) on 16 vCPUs, summing to 75 s.", "r²SCAN+rVV10 single point with band energies, 2 runs (12 atoms, 16 k-points, bands at 51 k-points, cell with vacuum): 11 to 18 s each on 16 vCPUs.", "r²SCAN+rVV10 single point with band energies, 2 runs (12 atoms, 16 k-points, bands at 10 k-points, cell with vacuum): 29 to 50 s each on 4 vCPUs (Intel Xeon).", "HSE06 single point with band energies (12 atoms, 16 k-points, bands at 1 k-point, cell with vacuum): 12 s on 32 vCPUs (AMD EPYC).", "HSE06 single point with band energies (12 atoms, 4×4×4 k-mesh, bands at 1 k-point): 44 s on 16 vCPUs (Intel Xeon).", "r²SCAN+rVV10+SOC single point with band energies (12 atoms, 12 k-points, bands at 14 k-points, cell with vacuum): 23 s on 16 vCPUs (Intel Xeon).", "Together these used 70 vCPU-minutes."]}}